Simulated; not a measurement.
{"formula": "La2NiAlO6", "space_group": "C2/m", "property": "orbital make-up of the electronic states", "method": {"name": "r²SCAN+U (U = 2.4 eV on Ni), with Löwdin's projections of the states", "program": "our DFT code", "known_error": "In our tests on eleven compounds of Cr to Ni, VASP's U, which acts on other orbitals than our DFT code's, gave the d states 1 to 9 points more of the valence edge, in one made the lowest empty state another band's, and moved the d states' centre up by up to 0.4 eV and the anion's p down by up to 0.6 in the five where those were compared, while another choice of orbitals often changes a share by 10 to 60% of itself."}, "notes": ["Our DFT code projects the states on free atoms' orbitals, made orthogonal by Löwdin's method, and our own script averages over energy, so counts and shares are approximate.", "A shell's centre is the mean energy of the middle 80% of its filled states, over all its element's atoms, and its marks are the means around their 10% and 90% points. Its count includes its share of the bonds, so a formally empty shell has one too.", "What a shell has below the lowest energy that is counted, as in the 2s bands of N, O and F, is left out, so its count can be short.", "Energies are from the valence-band top, and states are counted down to −12 eV. A shell may have gaps between its marks, so its centre is a mean and needn't be a level. Weight in a distant band can pull a mark far out, and the centre too.", "The U lowers the filled states of the shell that it acts on and raises the empty ones, so these figures depend on its size.", "The shares of the highest filled and the lowest empty state are means over any states that are degenerate with them. Those within 0.3 eV can differ, since a flatter band nearby can outweigh that state.", "The rest of the states lies in shells that aren't named, such as most elements' outer s, or in no orbital, as between the atoms. Most metals' empty p shells aren't projected on, so their neighbours' counts and shares take in part of that weight.", "The d shell of La is wide enough to take in part of the neighbours' states, so its weight in the filled states can be too high.", "The f shell of La is empty in the free atom, so its count is mixed in from other states, and its weight in the filled states depends much on the projection.", "The remaining notes are on the crystal's structure and ground state.", "In our tests on oxides, the gap in r²SCAN with a U missed measured ones by 0.5 eV on average, and was about as often too wide as too narrow.", "r²SCAN+U can choose the wrong magnetic order, or give one to a crystal that really has none."], "caution": "The crystal's structure or ground state is in some doubt; see the notes after the results.", "structure": {"cell": {"a": 9.422, "b": 5.333, "c": 5.379, "beta": 123.86}, "sites": [["La", "4i", 0.2518, 0, 0.7556], ["Ni", "2a", 0, 0, 0], ["Al", "2d", 0, 0.5, 0.5], ["O", "4i", 0.2647, 0, 0.3198], ["O", "8j", 0.0309, 0.2493, 0.7825]], "relaxed_in": "r²SCAN+U (U = 2.4 eV on Ni)", "starting_structure": "a calculated one from the Alexandria database"}, "values": {"filled_shells": {"La 5d": {"electrons_per_atom": 1.1, "centre_eV": -2.84, "lower_mark_eV": -5.0, "upper_mark_eV": -1.0}, "La 4f": {"electrons_per_atom": 0.2, "centre_eV": -1.92, "lower_mark_eV": -4.4, "upper_mark_eV": -0.8}, "Ni 3d": {"electrons_per_atom": 8.0, "centre_eV": -3.49, "lower_mark_eV": -5.3, "upper_mark_eV": -1.0}, "Al 3p": {"electrons_per_atom": 0.6, "centre_eV": -4.13, "lower_mark_eV": -5.6, "upper_mark_eV": -1.7}, "O 2p": {"electrons_per_atom": 4.9, "centre_eV": -2.47, "lower_mark_eV": -5.1, "upper_mark_eV": -0.7}}, "shares_within_0.3_eV_of_the_valence_band_top_percent": {"O 2p": 75, "Ni 3d": 19, "La 5d": 1, "Al 3p": 1, "La 4f": 1, "the rest": 3}, "shares_within_0.3_eV_of_the_conduction_band_bottom_percent": {"O 2p": 52, "Ni 3d": 39, "Al 3p": 1, "La 4f": 1, "La 5d": 1, "the rest": 6}, "shares_of_the_highest_filled_state_percent": {"O 2p": 80, "Ni 3d": 15, "La 5d": 1, "Al 3p": 1, "the rest": 3}, "shares_of_the_lowest_empty_state_percent": {"O 2p": 50, "Ni 3d": 40, "La 4f": 1, "the rest": 8}, "other_spins_edge_below_the_valence_band_top_eV": 0.43, "other_spins_edge_above_the_conduction_band_bottom_eV": 1.71, "top_and_bottom_have_opposite_spins": false}, "ground_state": {"method": "r²SCAN+U", "program": "our DFT code", "energy_above_hull_meV_per_atom": 41, "magnetic_order": "ferromagnetic"}, "notes_on_the_results": {"notes": ["The remaining notes are on the crystal's structure and ground state.", "The crystal's relaxation began in space group P2_1/c with 20 atoms in the primitive cell, and ended within 0.03 Å of the higher symmetry of space group C2/m.", "The electrons with a U may settle in several states, and this is the lowest that a search found in this cell."]}, "run_times": {"this_property": ["Our DFT code, r²SCAN+U single point with density of states (20 atoms, 144 k-points, 847-point k-mesh for the density of states, spin-polarised): 92 s on 16 vCPUs (AMD EPYC)."]}}